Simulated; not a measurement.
{"series": "Ru(CH3)Cl3* + H* → RuCl3* + CH4*, on the clean faces of conductors", "what_changes": "the face", "about": "These values are gathered from the members' own records, and the series may have further members that aren't given here. A pair of members is compared in the methods that have both. The methods disagree on it if two put it in opposite orders, each by more than any stated margin, and it's otherwise too close to tell if one is within that margin. Signs are counted likewise. A percentage is null where the mean size is within the margin. Agreement between methods doesn't show that they're right.", "quantities": [{"quantity": "the reaction's energy, in eV", "methods_and_checks": ["Plane-wave PAW DFT. rev-vdW-DF2 made the structures and vibrations, from starts that learned potentials proposed, and r²SCAN+rVV10, optB88-vdW and RPBE are single points on those structures. optB88-vdW is close kin to rev-vdW-DF2, so their agreement shows little, and RPBE has no dispersion, so it binds large fragments too weakly. A star marks what is adsorbed. Each fragment is alone in its cell on a clean face, where a film that grows is crowded and rough. Energies are electronic, with no zero-point energy unless they say so. Against 9 binding energies of H, O and small molecules on Ru, Rh and Ir, derived from measurements, the mean absolute error was 0.33 eV (29% of the mean size) in rev-vdW-DF2, 0.49 (43%) in r²SCAN+rVV10, 0.33 (29%) in optB88-vdW and 0.29 (25%) in RPBE. In rev-vdW-DF2, all of them were too strong. RPBE's error is mostly that of NH₃ and two alkanes, which it binds too weakly or not at all. In rev-vdW-DF2, 7 differences between them of over 0.2 eV (0.61 on average) were 25% off, and 100% had the right sign. So rev-vdW-DF2 missed our pass mark (0.2 eV and 25%, with differences under 50% off and 85% right in sign). Trends between faces are barely tested. No measured case had a halogen, a precursor or a large ligand, or was on Mo or a compound. In all 26 whole reactions that were checked against tabulated enthalpies (of metal halides, carbonyls and RuO₄), all four methods put the way from the gaseous precursor to the film too far uphill, by a mean 1.6 to 1.9 eV a molecule (47% to 57% of the mean size). Their spread doesn't show this error, and how it's shared among the steps is unknown."], "members": [{"member": "Ru(0001)", "rev-vdW-DF2": 0.57, "r²SCAN+rVV10": 0.83, "optB88-vdW": 0.41, "RPBE": 0.04}, {"member": "RuAl(100)", "note": "RuCl3* is 0.34 eV higher in rev-vdW-DF2 in the lowest pose found with no bond past the usual limit.", "rev-vdW-DF2": 0.21, "r²SCAN+rVV10": 0.25, "optB88-vdW": 0.23, "RPBE": -0.17}, {"member": "RuAl(110)", "rev-vdW-DF2": 0.62, "r²SCAN+rVV10": 0.78, "optB88-vdW": 0.56, "RPBE": 0.44}], "agreement": {"margin": 0.05, "all methods but RPBE": {"on_each_member's_sign": {"agree": 3, "disagree": 0}, "on_each_pair's_order": {"agree": 2, "disagree": 0, "too_close_to_tell": 1}}, "all methods": {"on_each_member's_sign": {"agree": 1, "disagree": 1, "too_close_to_tell": 1}, "on_each_pair's_order": {"agree": 2, "disagree": 0, "too_close_to_tell": 1}}, "r²SCAN+rVV10 against rev-vdW-DF2": {"on_each_member's_sign": {"agree": 3, "disagree": 0}, "on_each_pair's_order": {"agree": 2, "disagree": 0, "too_close_to_tell": 1}, "mean_difference": 0.153, "mean_absolute_difference_as_percent_of_the_mean_size": 32.9, "mean_absolute_difference_in_changes_between_members_as_percent_of_their_mean_size": 53.7}, "optB88-vdW against rev-vdW-DF2": {"on_each_member's_sign": {"agree": 3, "disagree": 0}, "on_each_pair's_order": {"agree": 2, "disagree": 0, "too_close_to_tell": 1}, "mean_difference": -0.0667, "mean_absolute_difference_as_percent_of_the_mean_size": 17.1, "mean_absolute_difference_in_changes_between_members_as_percent_of_their_mean_size": 43.9}, "RPBE against rev-vdW-DF2": {"on_each_member's_sign": {"agree": 1, "disagree": 1, "too_close_to_tell": 1}, "on_each_pair's_order": {"agree": 2, "disagree": 0, "too_close_to_tell": 1}, "mean_difference": -0.363, "mean_absolute_difference_as_percent_of_the_mean_size": 77.9, "mean_absolute_difference_in_changes_between_members_as_percent_of_their_mean_size": 85.4}}}, {"quantity": "the barrier, as the rise from the reactants to the highest of them, the top and the products, in eV", "methods_and_checks": ["Plane-wave PAW DFT. rev-vdW-DF2 made the structures and vibrations, from starts that learned potentials proposed, and r²SCAN+rVV10, optB88-vdW and RPBE are single points on those structures. optB88-vdW is close kin to rev-vdW-DF2, so their agreement shows little, and RPBE has no dispersion, so it binds large fragments too weakly. A star marks what is adsorbed. Each fragment is alone in its cell on a clean face, where a film that grows is crowded and rough. Energies are electronic, with no zero-point energy unless they say so. Against 15 barriers of small molecules on Ru, Rh, Ir and NiAl, derived from measurements (three are those of functionals that match molecular beams, one of them RPBE), the mean absolute error was 0.41 eV (46% of the mean size) in rev-vdW-DF2, 0.50 (55%) in r²SCAN+rVV10, 0.35 (39%) in optB88-vdW and 0.16 (18%) in RPBE. On average rev-vdW-DF2 put the 7 from the gas 0.56 eV (77%) too low, the 5 splittings on the surface 0.29 eV (31%) too low and the 3 recombinations 0.28 eV (22%) too high. In rev-vdW-DF2, 29 differences between them of over 0.2 eV (0.87 on average) were 58% off, and 86% had the right sign. So rev-vdW-DF2 missed our pass mark (0.2 eV and 25%, with differences under 50% off and 85% right in sign). RPBE met it. Trends between faces are barely tested. No measured case had a halogen, a precursor or a large ligand, or was on Mo or a silicide. In all 26 whole reactions that were checked against tabulated enthalpies (of metal halides, carbonyls and RuO₄), all four methods put the way from the gaseous precursor to the film too far uphill, by a mean 1.6 to 1.9 eV a molecule (47% to 57% of the mean size). Their spread doesn't show this error, and how it's shared among the steps is unknown."], "members": [{"member": "Ru(0001)", "rev-vdW-DF2": 0.66, "r²SCAN+rVV10": 0.83, "optB88-vdW": 0.59, "RPBE": 0.47}, {"member": "RuAl(100)", "note": "RuCl3* is 0.34 eV higher in rev-vdW-DF2 in the lowest pose found with no bond past the usual limit.", "rev-vdW-DF2": 0.71, "r²SCAN+rVV10": 0.68, "optB88-vdW": 0.79, "RPBE": 0.69}, {"member": "RuAl(110)", "rev-vdW-DF2": 0.93, "r²SCAN+rVV10": 1.11, "optB88-vdW": 0.89, "RPBE": 0.87}], "agreement": {"margin": 0.05, "all methods but RPBE": {"on_each_member's_sign": {"agree": 3, "disagree": 0}, "on_each_pair's_order": {"agree": 2, "disagree": 1}}, "all methods": {"on_each_member's_sign": {"agree": 3, "disagree": 0}, "on_each_pair's_order": {"agree": 2, "disagree": 1}}, "r²SCAN+rVV10 against rev-vdW-DF2": {"on_each_member's_sign": {"agree": 3, "disagree": 0}, "on_each_pair's_order": {"agree": 2, "disagree": 0, "too_close_to_tell": 1}, "mean_difference": 0.107, "mean_absolute_difference_as_percent_of_the_mean_size": 16.5, "mean_absolute_difference_in_changes_between_members_as_percent_of_their_mean_size": 77.8}, "optB88-vdW against rev-vdW-DF2": {"on_each_member's_sign": {"agree": 3, "disagree": 0}, "on_each_pair's_order": {"agree": 2, "disagree": 0, "too_close_to_tell": 1}, "mean_difference": -0.01, "mean_absolute_difference_as_percent_of_the_mean_size": 8.3, "mean_absolute_difference_in_changes_between_members_as_percent_of_their_mean_size": 55.6}, "RPBE against rev-vdW-DF2": {"on_each_member's_sign": {"agree": 3, "disagree": 0}, "on_each_pair's_order": {"agree": 2, "disagree": 0, "too_close_to_tell": 1}, "mean_difference": -0.09, "mean_absolute_difference_as_percent_of_the_mean_size": 11.7, "mean_absolute_difference_in_changes_between_members_as_percent_of_their_mean_size": 63.0}}}]}